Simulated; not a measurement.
{"formula": "Ru2HfSn", "space_group": "P4/mmm", "property": "relaxed structure and formation energy", "method": {"name": "r²SCAN", "program": "dft", "known_error": "On alloys and other crystals with few anions or none in our tests, it missed measured formation enthalpies by 0.05 eV per atom and volumes by 1.5% on average. Its competing phases and elements may have used any of our builds. Put on one zero, their energies agreed within 0.13 meV per atom in nine of ten, but about one magnetic run in fifty ended in another state."}, "notes": ["A learned potential took the relaxation's first steps, and DFT finished it. No distortion of lower symmetry was looked for, except any that an order of spins or orbitals brings, so the crystal may be unstable against one.", "The values with spin–orbit coupling rest on a further run, with no atom moved. All the others leave it out.", "The hull is built from a list of measured and predicted phases of these elements, in the same method. Most of those were relaxed by a learned potential and then loosely by DFT, which in a few left the potential's cell as it was.", "In our tests the cohesive energies of 22 transition metals missed by 0.4 eV per atom on average, and a compound carries its elements' errors in proportion.", "The states at the Fermi level are averaged over about 0.1 eV.", "The formation energy is relative to hcp Ru, hcp Hf and grey Sn.", "r²SCAN puts grey tin, the reference for Sn, about 0.1 eV per atom too far below white tin, the metal (against the real difference in Mehl et al., arXiv:2010.07168). So a metal's formation energy can be about 0.1 eV too high for each Sn atom, as our fit to measured intermetallics also finds, with a wide scatter. That changes its energy above the hull only where elemental Sn is a competing phase."], "values": {"formation_energy_eV_per_atom": -0.616, "energy_above_hull_meV_per_atom": 67, "cohesive_energy_eV_per_atom": 6.17, "band_gap_eV": 0.0, "states_at_fermi_level_per_eV_per_atom": 0.05, "unenhanced_sommerfeld_coefficient_mJ_per_K2_per_mol_of_atoms": 0.12, "density_g_per_cm3": 12.62, "volume_Å3_per_atom": 16.43, "magnetic_order": "none", "formation_energy_with_spin_orbit_eV_per_atom": -0.618, "band_gap_with_spin_orbit_eV": 0.0, "states_at_fermi_level_with_spin_orbit_per_eV_per_atom": 0.05, "dimensions_of_bonding": 3, "is_polar": false, "nearest_neighbours_Å": {"Ru–Hf": 2.77, "Ru–Sn": 2.77}, "neighbours": {"Ru": "4 Hf at 2.77 Å, 4 Sn at 2.77 Å and 4 Ru at 3.16 Å", "Hf": "8 Ru at 2.77 Å, 4 Sn at 3.16 Å and 2 Hf at 3.28 Å", "Sn": "8 Ru at 2.77 Å and 4 Hf at 3.16 Å"}, "shortest_distances_of_other_pairs_Å": {"Sn–Sn": 3.28}, "lowest_mixture_of_other_formulas": [{"formula": "Hf5Ru6Sn", "space_group": "Immm", "share_of_atoms": 0.6, "formation_energy_eV_per_atom": -0.8, "structure_is_by_analogy": true}, {"formula": "Ru2Sn3", "space_group": "P-4c2", "share_of_atoms": 0.333, "formation_energy_eV_per_atom": -0.151, "structure_is_from": "the Materials Project"}, {"formula": "Ru", "share_of_atoms": 0.067}], "energy_above_that_mixture_meV_per_atom": -86}, "structure": {"cell": {"a": 4.474, "c": 3.284}, "sites": [["Ru", "2e", 0, 0.5, 0.5], ["Hf", "1a", 0, 0, 0], ["Sn", "1c", 0.5, 0.5, 0]], "relaxed_in": "r²SCAN", "before_relaxation": {"source": "a calculated one from the Open Quantum Materials Database", "space_group": "P4/mmm", "cell": {"a": 4.498, "c": 3.307}, "sites": [["Ru", "2e", 0, 0.5, 0.5], ["Hf", "1a", 0, 0, 0], ["Sn", "1c", 0.5, 0.5, 0]]}}, "notes_on_the_results": {"notes": ["The crystal lies 67 meV per atom above another structure of this formula, one from the Materials Project in space group Fm-3m. That structure has a formation energy of −0.683 eV per atom and 16.4 Å³ per atom, and is listed with 4 atoms in its primitive cell. On its own mesh of k-points, that structure's gap is zero in r²SCAN.", "No lower state came from starting with parallel spins.", "It has no gap, as the valence and conduction bands overlap, by at least 0.32 eV.", "With spin–orbit coupling it has no gap, as the valence and conduction bands overlap by at least 0.23 eV. Without it there is none, as they overlap by at least 0.32 eV. The two overlaps come from different k-points, so a change in them needn't all be the coupling's."]}, "run_times": {"relaxation_and_ground_state": ["The learned potential PET-MAD, first guess at the structure, which DFT may not use (4 atoms): 13 s on 4 vCPUs (Intel Xeon).", "r²SCAN single point, 4 runs (4 atoms): from 7 s (175 k-points, spin-polarised) to 9 s (448 k-points, spin-polarised, light settings) on 4 vCPUs, summing to 32 s.", "r²SCAN relaxation, 2 runs (4 atoms): 9 s (300 k-points, 4 steps) and 10 s (588 k-points, 3 steps) on 4 vCPUs (AMD EPYC).", "r²SCAN relaxation (4 atoms, 3,146 k-points, 4 steps): 11 s on 16 vCPUs (AMD EPYC).", "r²SCAN single point with band energies, 3 runs (4 atoms, 686 k-points): from 6 s (bands at 6 k-points) to 16 s (bands at 312 k-points) on 4 vCPUs, summing to 29 s.", "r²SCAN single point with band energies (4 atoms, 686 k-points, bands at 937 k-points): 8 s on 16 vCPUs (AMD EPYC).", "r²SCAN single point with density of states (4 atoms, 2,662 k-points): 24 s on 4 vCPUs (Intel Xeon).", "r²SCAN+SOC single point with density of states (4 atoms, 2,662 k-points): 13 s on 16 vCPUs (AMD EPYC).", "r²SCAN+SOC single point with band energies (4 atoms, 2,662 k-points, bands at 12 k-points): 13 s on 16 vCPUs (AMD EPYC).", "Together these used 20 vCPU-minutes."]}}